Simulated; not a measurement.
{"material": "amorphous Ta₅₂Ga₂₆Bi₂₂ oxide", "nominal_atomic_percent": {"Bi": 7.28, "Ga": 8.61, "O": 66.89, "Ta": 17.22}, "how_its_cells_were_made": "The learned potential PET-MAD-S 1.6 cooled 6 melts of about 101 atoms (starting temperature 3800 to 4300 K) at 84 to 95 K/ps, with its pressure corrected to DFT's, to 45% of their starting temperature, and then to 300 K in a few ps. VASP, in r²SCAN+rVV10 without spin, then relaxed each glass's atoms and volume at 0 K. Springs kept the hot anions from pairing. So fast a quench leaves more disorder than a real glass has, and the composition may really crystallise or unmix.", "cell": "Number 2 of 6. One cell's values scatter about the glass's.", "atoms_in_the_cell": {"Bi": 8, "Ga": 9, "O": 68, "Ta": 17}, "structure": {"method": "A learned potential's quench, last relaxed in r²SCAN+rVV10 by our DFT code.", "cubic_cell_side_angstrom": 11.387, "positions_angstrom": {"Bi": [[7.11, 6.8, 2.88], [2.18, 8.6, 9.83], [4.25, 10.96, 8.38], [5.66, 4.92, 0.19], [6.36, 9.26, 10.37], [8.07, 9.06, 6.21], [0.53, 0.71, 8.35], [3.84, 2.92, 7.25]], "Ga": [[0.49, 8.08, 1.05], [11.37, 5.54, 10.63], [7.49, 2.51, 10.24], [2.52, 4.83, 9.51], [0.62, 6.46, 4.27], [9.67, 8.85, 3.23], [4.71, 8.56, 5.18], [3.57, 10.53, 0.92], [4.51, 5.65, 5.3]], "O": [[6.87, 6.22, 7.51], [2.27, 7.9, 0.66], [10.07, 5.39, 9.39], [10.17, 10.81, 8.77], [4.48, 0.75, 1.08], [4.41, 7.26, 6.39], [3.59, 6.36, 9.42], [8.96, 4.0, 5.17], [5.2, 0.64, 6.58], [3.99, 1.4, 9.44], [0.1, 4.75, 3.68], [3.62, 10.02, 5.12], [5.58, 2.77, 2.91], [8.24, 8.35, 2.22], [1.97, 7.14, 3.24], [4.36, 5.04, 7.14], [5.26, 8.48, 8.57], [10.64, 3.9, 0.99], [6.21, 4.89, 5.18], [10.91, 8.2, 8.25], [10.99, 1.09, 1.1], [9.29, 6.46, 7.15], [4.63, 6.61, 1.08], [3.77, 3.52, 1.31], [6.24, 6.18, 9.82], [11.29, 2.3, 5.56], [9.71, 10.87, 2.5], [7.82, 4.3, 10.32], [6.06, 2.38, 0.09], [1.79, 10.77, 1.25], [1.05, 6.19, 9.15], [11.13, 4.4, 7.27], [4.75, 7.33, 3.83], [9.42, 9.93, 11.34], [4.25, 3.96, 10.24], [7.93, 6.94, 4.85], [8.66, 7.46, 9.79], [7.1, 1.92, 8.58], [1.86, 2.55, 3.04], [0.95, 0.19, 3.98], [2.82, 3.29, 5.33], [10.46, 7.02, 3.34], [1.79, 10.66, 9.21], [0.7, 6.7, 6.06], [8.5, 5.17, 2.46], [6.2, 9.6, 5.19], [11.02, 6.44, 0.83], [0.14, 8.68, 10.72], [6.23, 0.23, 3.5], [0.03, 9.17, 2.4], [3.77, 1.29, 4.14], [4.01, 9.83, 10.65], [3.79, 4.98, 3.74], [7.92, 11.18, 6.73], [8.37, 4.23, 7.6], [2.23, 1.0, 6.54], [9.58, 9.45, 4.91], [8.09, 9.73, 9.01], [1.37, 4.37, 10.99], [2.17, 1.8, 0.06], [8.13, 1.73, 1.83], [11.22, 2.19, 9.93], [6.17, 11.09, 9.33], [9.56, 1.7, 7.7], [2.2, 3.48, 8.35], [7.03, 11.01, 0.89], [4.09, 9.33, 2.2], [8.69, 1.11, 10.54]], "Ta": [[9.85, 9.06, 9.63], [4.0, 2.2, 11.14], [1.62, 1.78, 4.96], [8.17, 5.71, 9.04], [7.83, 5.35, 5.94], [10.33, 5.27, 2.33], [5.03, 6.63, 8.25], [0.32, 11.11, 2.32], [8.17, 0.35, 8.43], [6.33, 1.32, 1.97], [4.93, 11.36, 4.9], [8.85, 0.11, 0.86], [3.53, 7.55, 2.25], [0.46, 2.6, 0.16], [11.14, 6.37, 7.63], [9.92, 3.19, 6.63], [3.66, 3.18, 3.21]]}}, "density": {"method": "The volume that VASP's r²SCAN+rVV10 gave after the learned potential's quench.", "known_error": "It was 4% from the measured density (root mean square) in 45 oxide glasses and dense films.", "g_per_cm3": 7.27}, "thermal_conductivity": {"method": "Calculated by the harmonic theory of Allen and Feldman, in r²SCAN+rVV10 without spin, by our plane-wave PAW DFT code. That relaxed the cell's atoms again at its volume, to 0.003 eV/Å, and found its force constants by perturbation theory, at 500 eV and Γ. They were interpolated to 4×4×4 wavevectors, with the long-ranged forces of the Born charges. A mode's diffusivity sums its couplings to the others by the heat flux, and we gave that sum's delta function a Gaussian's standard deviation of 0.99 meV, which is four spacings of the lower half of the modes. The modes have Bose–Einstein statistics, and the structure is frozen at every temperature. Anharmonicity, the long free paths of sound waves, any electrons' heat and a film's interfaces are left out.", "known_error": "It usually reads low, and it failed its check on films. For about 55 bulk oxide glasses at room temperature, it gave a median 0.8 of the measured value, and 0.65 to 1.1 for eight in ten. About a quarter of those were measured as diffusivities, which we multiplied by our own heat capacities. For 19 oxide and nitride films the median was 0.8 too, but that range was 0.5 to 1.6, and it predicted the changes between one laboratory's films no better than assuming none. In–Zn and In–Ga–Zn oxides read 0.45 to 0.75, and no oxide of Hf or Zr could be checked. Other temperatures are nearly unchecked, and the cold values can be much lower still, as Si₃N₄'s was at 100 K.", "at_300_k_w_per_m_k": 0.597, "along_x_y_and_z_at_300_k_w_per_m_k": [0.585, 0.644, 0.564], "by_temperature_w_per_m_k": {"100 K": 0.319, "150 K": 0.422, "200 K": 0.498, "250 K": 0.555, "300 K": 0.597, "400 K": 0.653, "500 K": 0.684, "600 K": 0.704}}, "dielectric_response": {"method": "Perturbation theory in r²SCAN+rVV10 by our DFT code, on a shifted 2×2×2 mesh, with the ions' part from the harmonic modes at Γ. One soft mode can dominate that part in a cell.", "known_error": "These weren't themselves checked against measurements. In 356 oxide cells both constants were a median 2% above those of a method in VASP, whose static constant erred by about 25% against measured oxides. That one was 1.6 to 1.8 times too high for five of nine films with much La or Zr, and only 0.4 to 0.6 of the four highest measured constants, those of Nb₂O₅, SrTa₂O₆, LaLuO₃ and a bismuth borate.", "electronic_dielectric_constant": 4.21, "static_dielectric_constant": 21.3, "mean_born_charges_e": {"Bi": 4.08, "Ga": 3.15, "O": -2.36, "Ta": 5.87}}, "run_times": ["r²SCAN+rVV10 relaxation, perturbation theory with a field and Allen–Feldman sums in our DFT code (102 atoms): 700 s on 16 vCPUs (AMD EPYC)."]}